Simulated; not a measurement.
{"property": "capture of carriers at a defect's level", "host": "monoclinic HfO₂", "formula": "HfO2", "space_group": "P2_1/c", "defect": "Al on a site of Hf next to In on a site of Hf", "symbol": "Al_Hf–In_Hf", "level": "(+1/0)", "series": ["Capture at the levels of Al_Hf–In_Hf in monoclinic HfO₂", "Capture at the (+1/0) level of Al_Hf in monoclinic HfO₂, alone and with a neighbouring defect", "Capture at the (+1/0) level of In_Hf in monoclinic HfO₂, alone and with a neighbouring defect"], "method": "Every value is calculated by DFT, and not measured, in our plane-wave PAW DFT code. Each is under its method's name: the screened hybrid HSE06; DD-r²SCAN, which is r²SCAN with a share of 1/ε∞ = 0.22 of unscreened exact exchange; the middle-range hybrid HISS; or plain r²SCAN, whose gap is too narrow. The cell has 144 sites, on r²SCAN's lattice, with one mean-value k-point and smooth cutoffs centred on 510 eV (HSE06 and HISS) and 540 eV (DD-r²SCAN and r²SCAN). Each charge's start came from a search of many sites, shapes and spins in r²SCAN and HSE06, on an earlier build. HSE06 relaxed those starts. To find two states that a downhill path joins, one charge's structure is then given the other charge and relaxed. Each method relaxed both states at those spins, and followed each along the line through the minima, with closed shells kept unpolarised. Lower electronic states were searched for at both minima's structures, and not at the other points. The points take a looser SCF tolerance than the default, which moved a test's energy by under 0.2 meV. Where the carrier leaves its orbital on the defect, the difference of the two curves is extended as a straight line. Levels have Kumagai and Oba's correction (Phys. Rev. B 89, 195205), and count from that method's own band edges. The ions beyond the cell are added, as a second vibration that a point charge displaces, to the relaxation energies, Huang–Rhys factors, light, barriers and cross-sections. Cross-sections follow Alkauskas, Yan and Van de Walle (Phys. Rev. B 90, 075202), on each method's anharmonic curves. All take HSE06's electron–phonon coupling with the bands within 26 meV of the edge, uncorrected for the cell's charge, and a point charge's Sommerfeld factor at HSE06's harmonic mean mass. That analysis is by our own code. There is no spin–orbit coupling, dispersion term, vibrational entropy or narrowing of the gap by vibrations.", "lab_check": {"result": "This kind missed most of the marks that were set before it was compared with measurements. Only its levels passed. The figures are HSE06's, mostly for Si, Ge and GaN, and no gate oxide or silicon nitride was checked.", "levels": "Passed in HSE06 and DD-r²SCAN, and missed in the other two. 55 of 57 were found, and missed by 0.13 eV on average (10% of the gap), and by up to 0.67. DD-r²SCAN's missed by 0.13, HISS's by 0.18 and r²SCAN's by 0.28. Differences within a host missed by 0.14 eV, which is 90% of their mean size, though those over 0.2 eV had the right sign in 93% of pairs. The only three in oxides (Ga₂O₃ and ZnO) were all about 0.4 eV too shallow (34 to 71% of their depth). HSE06's gaps of GaN and AlN are 8% too narrow, and the other hybrids' 5 to 16% too wide. Oxides' gaps may be further off.", "relaxation_energies": "Missed. 20 were too large by 0.17 eV on average (53% of the measured mean), as an offset and not a factor, and the other hybrids' were larger still. In GaN about 0.07 eV of that comes from how the measured ones are defined. Changes within a host were good to 28%, and those over 0.1 eV had the right sign in 96% of pairs. Ten phonon energies were 37% too low, largely as they leave out the ions beyond the cell.", "light": "Missed. All 16 energies were too low, by 0.45 eV on average (17%; DD-r²SCAN's missed by 12% and HISS's by 11%) and by up to 1.3 in ZnO, though changes over 0.2 eV within a host all had the right sign. Ten widths in GaN were within 11% on average, but their order was unreliable.", "cross_sections": "Missed badly. 30 of 44 got a value. The 16 that release under three times their relaxation energy were off by a median factor of 10, and by up to 10⁵. The other 14 were off by a median factor of about 6,000, and by up to 10¹⁰ or more, nearly all too low, as were all 7 at attractive centres.", "barriers": "Missed. The cross-sections' own had a value for only 11, which missed by 0.02 eV on average, or as much as their size. Of the 16 classical barriers on the curves, 8 were under 0.1 eV, and the rest were 0.12 to 2.3 eV. So a high barrier or a small cross-section here doesn't show that the real capture is slow."}, "known_error": "A random sample, of 69 levels of 25 defects, was repeated in HSE06 in a cell about twice as large, at one k-point. In gaps over 2 eV the levels moved by 0.3% of the gap on average, the relaxation energies by 1.5% of their mean and the barriers by 5% of theirs. In narrower gaps those were 1.3%, 7% and 27%, the last mostly in a few cases. Cross-sections typically moved under twofold, but at worst by over 10⁵ (in Ge). By the later, fuller set of those repeats, about one in nine distances between the minima, and one in seven Huang–Rhys factors, moved by 10% or more. Searching 26 crossings in all coordinates changed their barriers by about 20% of their mean, and lowered 5 by over 0.1 eV. In a small cell, VASP's HSE06 repeated 172 sums of the two relaxation energies to 0.3% of their mean in the wider gaps, and to 0.5% in the narrower. In one more it ended in another electronic state, and was 55% higher. A barrier that rests on an extended curve is rough. Searching 61 defects again, with three times the random moves, found a lower state at 7 of their 183 stable charges (4%).", "definitions": "Q is the mass-weighted distance along the straight line from the higher charge's minimum (x = 0) to the lower's (x = 1). A charge's relaxation energy is its energy at the other's structure above its own minimum. Its phonon energy is from the cell's curvature along Q about that minimum, and its Huang–Rhys factor counts the phonons in its relaxation. A barrier on the curves is the least classical energy at which the two states meet, with the carrier at its band's edge. Tunnelling or a crossing off the line can make a real activation energy far lower, and a repulsive centre's field adds to it. Marcus's is (released − λ)²/4λ, for the mean relaxation energy λ, where the two are within twofold. A capture is inverted if it releases more than the final charge's relaxation energy. Light's energies are vertical ones, between the level and that band's edge. They're given where they lie in the gap and both charges keep the carrier on the defect, and don't show that it glows. A width is at half height, for a Gaussian. It takes one vibration along the line for all those in the cell, and so is narrower than they would give wherever soft and stiff ones both take part. A cross-section is for direct capture by many phonons alone, into one final structure, and is the coefficient over √(3kT/m), with the density-of-states mass. It leaves out capture through excited or hydrogen-like states, other vibrations, Auger capture and light, so a real one can be far larger. The carrier is taken to be in its band, though many oxides trap holes by themselves. A host's atom between the sites, with an empty site beside it, has sometimes just swung aside by about 1 Å, with its bonds whole. A small v is a vacancy.", "notes_with_values_in_HSE06_unless_they_name_another_method": ["In this host HSE06 traps a hole with no defect, about 0.11 eV from its band's edge. So a defect binds one only by as much as its level is deeper than that.", "Some of these results are doubtful; see the notes after them."], "band_gap_eV": {"HSE06": 5.72, "DD-r²SCAN": 6.58, "HISS": 6.58, "r²SCAN": 4.59}, "level_above_valence_band_eV": {"HSE06": 0.39, "DD-r²SCAN": 0.86, "HISS": 0.88}, "distance_between_the_minima_u½Å": {"HSE06": 3.16, "DD-r²SCAN": 3.3, "HISS": 3.4}, "longest_move_of_an_atom_Å": {"HSE06": 0.26, "DD-r²SCAN": 0.23, "HISS": 0.22}, "part_of_each_relaxation_energy_from_ions_beyond_the_cell_eV": 0.28, "states": [{"charge": 1, "net_spin_μB": 1, "structure_in_HSE06": "One O lies between the sites, with 1 O at 1.45 Å, 1 Al at 1.89 Å and 2 Hf at 2.18 to 2.84 Å. One Al lies 0.48 Å from a 7-fold site of Hf, with 5 O at 1.79 to 1.98 Å. One In lies on a 7-fold site of Hf, with 6 O at 2.09 to 2.24 Å. A 3-fold site of O is empty, 1.16 Å from the O, 2.42 Å from the Al and 2.19 Å from the In.", "relaxation_is_a_rough_one_from_an_extended_curve_in": "HSE06, DD-r²SCAN and HISS", "relaxation_energy_eV": {"HSE06": 1.15, "DD-r²SCAN": 1.19, "HISS": 1.38}, "phonon_energy_meV": {"HSE06": 28, "DD-r²SCAN": 28, "HISS": 28}, "Huang_Rhys_factor": {"HSE06": 35.0, "DD-r²SCAN": 36.0, "HISS": 42.0}}, {"charge": 0, "net_spin_μB": 0, "structure_in_HSE06": "One O lies between the sites, with 1 O at 1.45 Å, 1 Al at 1.89 Å and 2 Hf at 2.19 to 2.84 Å. One Al lies 0.48 Å from a 7-fold site of Hf, with 5 O at 1.79 to 1.99 Å. One In lies on a 7-fold site of Hf, with 6 O at 2.08 to 2.27 Å. A 3-fold site of O is empty, 1.16 Å from the O, 2.42 Å from the Al and 2.16 Å from the In.", "relaxation_energy_eV": {"HSE06": 1.4, "DD-r²SCAN": 1.44, "HISS": 1.51}, "phonon_energy_meV": {"HSE06": 31, "DD-r²SCAN": 30, "HISS": 31}, "Huang_Rhys_factor": {"HSE06": 40.0, "DD-r²SCAN": 42.0, "HISS": 44.0}}], "electron_capture": {"reaction": "Al_Hf–In_Hf(+1) + e⁻ → Al_Hf–In_Hf(0)", "centre": "attractive", "energy_released_eV": {"HSE06": 5.33, "DD-r²SCAN": 5.72, "HISS": 5.69}, "barrier_rests_on_an_extended_curve_in": "HSE06", "barrier_on_the_curves_eV": {"DD-r²SCAN": "over 2.5", "HISS": "over 2.5"}, "Marcus's_barrier_eV": {"HSE06": "over 2.5", "DD-r²SCAN": "over 2.5", "HISS": "over 2.5"}, "emitted_light_eV": {"HSE06": 3.93, "DD-r²SCAN": 4.28, "HISS": 4.18}, "its_width_at_0_K_eV": {"HSE06": 0.58, "DD-r²SCAN": 0.57, "HISS": 0.58}, "doubts_on_the_cross_section": "In HSE06 the capture releases over three times its relaxation energy, where one vibration gives far too little, and other routes usually take over. An attractive centre often captures much faster through its hydrogen-like states.", "direct_multiphonon_cross_section_at_300_K_cm²": {"HSE06": "under 1e-24", "DD-r²SCAN": "under 1e-24", "HISS": "under 1e-24"}, "in_HSE06": {"coupling_eV_per_u½Å": 0.0096, "coupling_taken_at": "Al_Hf–In_Hf(+1)", "Sommerfeld_factor_at_300_K": 10.0}}, "hole_capture": {"reaction": "Al_Hf–In_Hf(0) + h⁺ → Al_Hf–In_Hf(+1)", "centre": "neutral", "energy_released_eV": {"HSE06": 0.39, "DD-r²SCAN": 0.86, "HISS": 0.88}, "barrier_rests_on_an_extended_curve_in": "HSE06, DD-r²SCAN and HISS", "barrier_on_the_curves_eV": {"DD-r²SCAN": 0.03, "HISS": 0.05}, "Marcus's_barrier_eV": {"HSE06": 0.15, "DD-r²SCAN": 0.04, "HISS": 0.05}, "absorbed_light_that_frees_the_carrier_eV": {"HSE06": 1.79, "DD-r²SCAN": 2.3, "HISS": 2.4}, "doubts_on_the_cross_section": "A value over 1.4e-14 cm² passes what s-wave scattering allows at 300 K, so it only shows that the capture is very fast.", "direct_multiphonon_cross_section_at_300_K_cm²": {"HSE06": 5.1e-16, "DD-r²SCAN": 3.4e-14, "HISS": 1.4e-14}, "its_range_among_the_hybrids_in_decades": 1.8, "in_HSE06": {"coupling_eV_per_u½Å": 0.048, "coupling_taken_at": "Al_Hf–In_Hf(+1)", "Sommerfeld_factor_at_300_K": 1.0, "coefficient_at_300_K_cm³_per_s": 3.4e-09, "cross_section_cm²": {"150 K": 7.9e-17, "450 K": 1.3e-15}, "its_activation_energy_near_300_K_eV": 0.07}}, "agreement_between_methods": {"the_level_lies": {"in the gap's lower half": "HSE06, DD-r²SCAN and HISS"}, "the_lower_barrier_on_the_curves_is": {"the hole's": "HSE06, DD-r²SCAN and HISS"}, "the_electron's_capture_is": {"inverted": "HSE06, DD-r²SCAN and HISS"}, "the_hole's_capture_is": {"not inverted": "HSE06, DD-r²SCAN and HISS"}, "range_of_λ_among_the_hybrids_as_percent_of_its_mean": 13}, "atoms_in_HSE06": {"orbital_that_takes_the_carrier": "By Löwdin's projections at x = 0.5 and one k-point, which can make like atoms differ, it has 57% on O10 (mostly p) and 16% on O12 (mostly p), and 6% on the half of the atoms that is furthest from the defect.", "bonds_and_near_distances_that_change_most_Å_from_+1_to_0": ["O10–O12 2.42 → 2.72", "O10–Hf3 2.183 → 2.029", "Hf2–O10 2.239 → 2.117", "Hf4–O12 2.242 → 2.121", "O15–Hf3 2.089 → 2.180", "O10–In1 2.171 → 2.082", "O14–Hf3 2.199 → 2.274"], "columns": "atom | place at x = 0, in Å from the defect's middle | move to x = 1, in Å | moments at x = 0 and 1, in μB | Bader charges likewise", "nearest_atoms": ["O1 | -1.00 -0.10 -0.45 | 0.01 -0.01 -0.01 | 0.00 0.00 | -0.79 -0.80", "Al1 | -1.05 -1.60 0.69 | -0.01 0.01 0.01 | 0.00 0.00 | 2.59 2.59", "In1 | 1.97 1.37 0.02 | -0.07 0.06 0.00 | 0.01 0.00 | 2.01 2.01", "O2 | -2.22 -0.03 -1.23 | -0.01 -0.01 0.00 | 0.00 0.00 | -0.77 -0.78", "O3 | 0.60 -2.28 0.71 | -0.01 0.00 0.00 | 0.00 0.00 | -1.48 -1.48", "O4 | -2.15 -2.72 1.66 | 0.00 -0.01 0.00 | 0.00 0.00 | -1.51 -1.51", "O5 | -0.41 -0.57 2.16 | 0.00 0.01 0.01 | 0.00 0.00 | -1.45 -1.46", "O6 | -1.77 -2.58 -0.88 | -0.01 -0.01 0.00 | 0.00 0.00 | -1.48 -1.48", "O7 | 2.46 -0.09 1.43 | -0.02 0.02 -0.01 | 0.00 0.00 | -1.37 -1.37", "O8 | 0.98 2.09 -1.70 | 0.04 -0.07 -0.14 | 0.04 0.00 | -1.32 -1.34", "O9 | 3.44 2.57 -1.01 | -0.01 0.01 0.00 | 0.00 0.00 | -1.39 -1.40", "O10 | 0.45 2.66 0.89 | 0.13 0.20 -0.11 | 0.69 0.00 | -0.89 -1.34", "Hf1 | -0.66 1.06 -2.27 | 0.00 -0.01 -0.02 | 0.00 0.00 | 2.76 2.75", "O11 | 2.90 -0.18 -1.20 | -0.01 0.01 0.01 | 0.00 0.00 | -1.39 -1.39", "Hf2 | 1.41 3.61 2.67 | -0.05 -0.07 -0.05 | 0.00 0.00 | 2.77 2.77", "O12 | 0.19 2.05 3.22 | -0.01 -0.02 0.13 | 0.18 0.00 | -1.27 -1.36", "Hf3 | -1.19 4.02 0.46 | 0.12 -0.05 0.00 | 0.01 0.00 | 2.76 2.77", "O13 | 0.12 5.39 -0.29 | -0.04 0.10 0.02 | 0.02 0.00 | -1.36 -1.36", "Hf4 | 0.93 1.37 5.22 | -0.02 0.01 0.01 | 0.01 0.00 | 2.77 2.77", "O14 | -2.25 5.05 -1.17 | 0.01 -0.01 -0.01 | 0.00 0.00 | -1.41 -1.41", "O15 | -2.68 5.12 1.43 | 0.02 -0.01 0.00 | 0.00 0.00 | -1.40 -1.41"]}, "curves_in_HSE06": {"columns": "x | Q in u½Å | the cell's energy in eV above its own minimum, of Al_Hf–In_Hf(+1) | of Al_Hf–In_Hf(0). Brackets mark a point that the curve leaves out, as one charge's electrons are changing their state there or before it, and a dash one that wasn't obtained.", "points": ["-1.64 | -5.16 | 2.603 | (7.396)", "-1.21 | -3.81 | 1.403 | 5.274", "-0.80 | -2.52 | 0.605 | 3.540", "-0.40 | -1.27 | 0.152 | 2.175", "0.00 | 0.00 | 0.000 | 1.111", "0.25 | 0.79 | 0.055 | 0.627", "0.50 | 1.58 | 0.207 | 0.279", "1.00 | 3.16 | (0.444) | 0.000", "1.35 | 4.28 | (0.568) | 0.140", "1.73 | 5.48 | (0.997) | 0.598", "2.13 | 6.71 | (1.761) | 1.397", "2.54 | 8.02 | (2.920) | 2.594"]}, "host_crystal": {"primitive_cell_Å": ["5.1136 0.0000 -0.0068", "0.0000 5.1816 0.0000", "-0.8647 0.0000 5.2237"], "supercell_matrix": [[-1, 2, -1], [1, 2, 1], [2, -1, -1]], "nearest_image_Å": 12.4, "means_over_directions_in_r²SCAN": {"optical_permittivity": 4.55, "static_permittivity": 17.6, "mean_longitudinal_optical_phonon_meV": 83}, "masses_of_one_band_and_valley_in_HSE06": {"electron": {"density_of_states": 1.6, "harmonic_mean": 1.3}, "hole": {"density_of_states": 3.1, "harmonic_mean": 2.7}}}, "notes_on_the_results": {"notes_with_values_in_HSE06_unless_they_name_another_method": ["The search for starts, in HSE06 or r²SCAN, met a state well under its own lowest Al_Hf–In_Hf(+1), at this charge or another, in which the host had rearranged further or another defect had formed. That state wasn't taken as a start.", "In r²SCAN a carrier spread over the cell on relaxing, so there are no values.", "With no defect, this host traps two holes in HSE06 as an O–O bond, and this level is little deeper than that, if at all. "]}, "run_times": ["HSE06 relaxation and search for lower electronic states in our DFT code, 3 runs (144 atoms): 32 to 41 s each on one H100.", "HSE06 in our DFT code: both charges' relaxations, the points of both curves, and the searches for lower electronic states (144 atoms): 321 s on one H100.", "HSE06 relaxation of the perfect supercell, and band edges in the primitive cell, in our DFT code (144 atoms): 19 s on one H200.", "HSE06 electron–phonon couplings with the band edges in our DFT code (144 atoms): 123 s on one H100.", "DD-r²SCAN in our DFT code: both charges' relaxations, the points of both curves, and the searches for lower electronic states (144 atoms): 359 s on one H100.", "DD-r²SCAN relaxation of the perfect supercell, and band edges in the primitive cell, in our DFT code (144 atoms): 17 s on one H200.", "HISS in our DFT code: both charges' relaxations, the points of both curves, and the searches for lower electronic states (144 atoms): 347 s on one H100.", "HISS relaxation of the perfect supercell, and band edges in the primitive cell, in our DFT code (144 atoms): 49 s on one H200.", "r²SCAN in our DFT code: both charges' relaxations, the points of both curves, and the searches for lower electronic states (144 atoms): 1,280 s on 32 vCPUs (AMD EPYC 9755).", "r²SCAN relaxation of the perfect supercell, and band edges in the primitive cell, in our DFT code (144 atoms): 20 s on 32 vCPUs (AMD EPYC)."]}